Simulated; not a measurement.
{"formula": "KICl2", "space_group": "P2_1/c", "property": "refractive index and optical absorption", "method": {"name": "r²SCAN+rVV10 by independent particles, moved to HSE06's gap, without excitons, local fields, phonons or spin–orbit coupling", "program": "dft", "known_error": "In our tests on 54 crystals with direct gaps over 1.2 eV, it missed the refractive index measured below the gap by 3% on average, while Abbe numbers were about a quarter too high, and absorption near the edge was often only half the measured."}, "notes": ["Local fields, which are strong in a molecule or a molecular ion, would lower the index most along its bonds, and can halve the birefringence. If p, d or f levels of I form a band edge, spin–orbit coupling mixes them, which can brighten a weak or forbidden transition, though not one that parity forbids, and can shrink the spread between polarisations.", "The onsets share the error of HSE06's gap. In our tests on 150 semiconductors to which it gave 1 to 4 eV, HSE06 missed the measured gap by 0.3 eV on average, and was up to about 1 eV too narrow in ionic ones.", "Coordinates of k are in the reciprocal axes of the conventional cell.", "The remaining notes are on the crystal's structure and ground state.", "The gap of a halide in r²SCAN+rVV10 is typically 25 to 35% too narrow, by our tests.", "With spin–orbit coupling a gap in r²SCAN+rVV10 is usually too narrow, so it needn't be nearer the real one than the gap without."], "caution": "Some of these results are doubtful; see the notes after them.", "structure": {"cell": {"a": 8.359, "b": 10.694, "c": 12.018, "beta": 107.04}, "sites": [["K", "4e", 0.0293, 0.1947, 0.4085], ["K", "4e", 0.4574, 0.066, 0.1899], ["I", "4e", 0.137, 0.5158, 0.3857], ["I", "4e", 0.2842, 0.5926, 0.9182], ["Cl", "4e", 0.0982, 0.1787, 0.1618], ["Cl", "4e", 0.2438, 0.0169, 0.5975], ["Cl", "4e", 0.3162, 0.6947, 0.7321], ["Cl", "4e", 0.3701, 0.1504, 0.9297]], "relaxed_in": "r²SCAN+rVV10", "starting_structure": "a calculated one from the Materials Project"}, "values": {"refractive_index_at_long_wavelengths": 1.91, "electronic_permittivity": 3.66, "refractive_index_at_589_nm": 1.99, "refractive_index_at_589_nm_by_polarisation": {"at 39° from a": 1.91, "along b": 1.99, "at 22° from c": 2.06}, "birefringence_at_long_wavelengths": 0.127, "birefringence_at_589_nm": 0.151, "abbe_number": 15, "onset_of_direct_absorption_at_1_per_μm_eV": 3.53, "onset_above_band_gap_eV": 0.07, "onset_of_direct_absorption_at_10_per_μm_eV": 3.83, "direct_absorption_at_589_nm_per_μm": 0, "efficiency_of_an_ideal_solar_cell_0.5_μm_thick_by_direct_absorption_percent": 1.1}, "ground_state": {"method": "r²SCAN+rVV10", "program": "dft", "energy_above_hull_meV_per_atom": 0, "magnetic_order": "none"}, "notes_on_the_results": {"notes": ["Every transition is moved up by 0.84 eV, which makes the least direct gap 3.50 eV, as in HSE06. The band gap in HSE06 is 3.46 eV, and without phonons nothing is absorbed between the two.", "The transition across r²SCAN+rVV10's least direct gap, at a point near k = (0.33, 0, −0.5), is weak: its Kane energy 2|p|²/m is 0.04 eV, as a mean over polarisations. That is summed over the 2 transitions within about 0.03 eV of the lowest. The first transition at that point whose mean Kane energy is 1 eV or more lies 1.43 eV higher.", "Some polarisation reaches 1 per μm at 3.51 eV, and at 3.61 eV all of them do, a spread of 0.10 eV. The first polarisation lies perpendicular to the bc plane and the last nearly perpendicular to the ab plane, 81° apart.", "Up to 10 eV, the mean ε₂, smoothed by 0.1 eV, has peaks of 1.8 at 4.1 eV and 13 at 5.3 eV.", "Spin–orbit coupling, which is left out, narrows the least direct gap by 0.13 eV, and may move the onsets by as much.", "The remaining notes are on the crystal's structure and ground state.", "The ground state's band edges weren't searched for again with spin–orbit coupling, so its gap with that may be too wide."]}, "run_times": {"this_property": ["HSE06 single point with band energies (32 atoms, 6 k-points, bands at 9 k-points): 34 s on 32 vCPUs (AMD EPYC).", "r²SCAN+rVV10 single point with independent-particle optics (32 atoms, 20 k-points, 337 bands, k·p interpolation between the k-points): 49 s on 16 vCPUs (AMD EPYC).", "r²SCAN+rVV10 single point with independent-particle optics (32 atoms, 20 k-points, 1 k-point for the optics, 73 empty bands): 34 s on 16 vCPUs (AMD EPYC).", "Together these used 40 vCPU-minutes."]}}